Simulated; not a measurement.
{"defect": "Al in place of Hf", "place": "2.4 Å from the electrode's outer plane at interface 1", "stack": "amorphous HfO₂ and amorphous SiO₂ between TiN(001) electrodes with 1.7 more O per nm²", "series": ["Al in place of the oxide's cation, in a stack of amorphous HfO₂ and amorphous SiO₂ between TiN(001) electrodes with 1.7 more O per nm², by its depth", "Impurities in place of the oxide's cation at interface 1, in a stack of amorphous HfO₂ and amorphous SiO₂ between TiN(001) electrodes with 1.7 more O per nm², by the element"], "model": "The clean cell has 311 atoms and an area of 116 Å², with sides of 10.8 and 10.8 Å. It repeats the electrode and the oxide with no vacuum, so it's a shorted capacitor with two interfaces, whose outer planes of metal are 23.0 Å apart. The amorphous HfO₂ lies at interface 1 and reaches 12.2 Å from it, and the amorphous SiO₂ at interface 2. The electrode is 5 atomic planes of rock-salt TiN(001). It has r²SCAN's lattice. The oxide has 2 O atoms beyond its formula for each interface. So thin a glass lies partly in layers along the electrodes. The clean stack has fields of its own, which a charged defect feels: its bands fall towards the boundary between the oxides from both sides, by about 1.2 eV through the SiO₂. The learned potential PET-MAD melted the oxide and cooled it over 19 ps to its bulk's density, with springs that kept the electrode whole, the silica fully bonded and the layers from mixing. r²SCAN took the lowest of 3 such stacks, tried 56 local disturbances on it (none of the last round lowered it by over 0.06 eV), and relaxed its atoms and period. It is one model, and a real interface has many structures. A barrier comes from a straight line through the oxide's inner potentials, extended towards the metal, though in a glass they can bend. ", "method": "Plane-wave PAW DFT, with waves that fade out about a cutoff of 510 eV and end at 561, a shifted 2×2×1 k-mesh and 0.2 eV of Gaussian smearing, extrapolated to none. The meta-GGA r²SCAN relaxed all the atoms. The screened hybrid HSE06, the meta-GGA LAK and the GGA PBEsol are single points on its structures. Each functional's last run had a search for lower electronic states, and a free spin unless a note says otherwise. A hybrid gives the oxide the widest gap of these, and is the least suited to the metal. The learned potential PET-MAD relaxed 12 starts at this site. r²SCAN relaxed 3 of the resulting forms. Before r²SCAN's lowest form was chosen, another learned potential relaxed 64 distortions of the best so far, and r²SCAN relaxed 2 of the new forms that it gave. The lattice is the clean stack's. Every formation energy includes r²SCAN's step to a 4×4×1 mesh, which is +0.01 eV. The oxide's band edges are its bulk's in the same functional, lined up by the potential at its inner atoms. A glass's lie in the tails of its bands. The cell is neutral, so any charge on the defect comes from the electrodes, whose Fermi level sets it. Every value is for this cell's 8.6 × 10¹³ defects per cm², with no correction to a lone defect. Inside the oxide that density favours smaller charges, lowers a positive defect's levels and raises a negative one's. No value has vibrations or temperature.", "known_errors": "Against 10 measured barriers for electrons, in stacks with stoichiometric interfaces, HSE06 was 1.34 eV off on average (42% of their size), mostly too low. That failed our check, as it did no better between like cases than predicting no change. Against 8 measured barriers for electrons, in stacks with oxidised interfaces, HSE06 was 0.80 eV off on average (25% of their size), mostly too low. That failed our check, as it did no better between like cases than predicting no change. A defect's shift of the barrier had the measured sign in 9 of 9 cases in HSE06, as a median over sites, though 7 of those medians were under 0.1 eV. No formation energy or size of a shift was checked. Where this model's barriers differ from a real gate's, a defect inside the oxide can take another charge there, and its energy differs by about its charge times that. In r²SCAN, doubling the cell's area (at one k-point) lowered the formation energies of charged defects inside the oxide by 0.07 to 0.21 eV in HfO₂ (four cases, averaging 3.5% of their mean size) and by 0.4 to 0.5 eV in SiO₂ (three, 23%). It moved two in amorphous Al₂O₃ by −0.1 and +0.7 eV, the second of which had rebuilt the small cell's glass, and two at an interface by up to 0.06 eV. A harder search, from other random starts, agreed within 0.02 eV in 22 of 23 sampled cases, and lowered one O vacancy in a glass by 1.4 eV (23%). Both used only PET-MAD. Further starts from another learned potential lowered 5 of 50 cases by over 0.1 eV, by a median of 0.4 eV (19%) and up to 4.8, and the method says whether this case had those. No search annealed, so a lower form can still be missed, above all in a glass.", "conventions": "A formation energy exchanges atoms with fcc Al and hcp Hf. A solid element has its r²SCAN structure and no spin, and a hybrid's energy for a metal is a doubtful zero. Edges and peaks count from the Fermi level, and the near atoms' places from the defect, with z rising through the oxide from interface 1 to 2. The barrier runs from the Fermi level to the oxide's conduction edge. The bands' shift fades towards a far electrode because the two are shorted. The barrier's shift follows that of the bands back to the nearer interface, and a positive one raises the electrode's effective work function. A peak is one in the density of Kohn–Sham states on the oxide's atoms near the defect, between −5 and +2.8 eV, and isn't a charge transition level. An orbital of both spins that lay wholly on those atoms would count as two states.", "the_site_in_the_clean_stack_in_r²SCAN": [{"atom": "Hf140", "bonds_angstrom": ["O 2.00", "O 2.03", "O 2.13", "O 2.14", "O 2.18", "O 2.18", "N 2.54"], "bader_charge": 2.63}], "formation_energy_eV": {"HSE06": 1.21, "LAK": 1.37, "r²SCAN": 1.37, "PBEsol": 1.42}, "shift_of_that_barrier_eV": {"HSE06": 0.23, "LAK": 0.22, "r²SCAN": 0.21, "PBEsol": 0.18}, "agreement_of_the_functionals": {"formation_energy": "the same sign in all, with a spread of 0.21 eV, or 16% of its mean size", "shift_of_the_barrier": "the same sign in all, with a spread of 0.05 eV, or 24% of its mean size"}, "relaxed_structure": {"r²SCAN": {"bonds_angstrom": {"Al312": {"O219": 1.83, "O166": 1.88, "O217": 1.89, "O165": 1.94, "O213": 2.06}}, "new_bonds_between_host_atoms_angstrom": {"O154–Hf227": 2.22}, "broken_bonds_angstrom": {"O141–Hf227": 3.32, "Hf149–O198": 2.95, "Hf156–O223": 2.88, "O203–Hf227": 3.36}, "largest_move_of_a_host_atom_angstrom": {"within 5 Å": 0.79, "beyond": 0.52}, "near_atoms_angstrom": {"Al312": [0.0, 0.0, 0.0], "O219": [0.56, -1.72, -0.28], "O166": [-0.76, -0.08, 1.72], "O217": [-0.35, 1.84, -0.23], "O165": [-1.85, -0.37, -0.42], "O213": [1.95, 0.63, -0.15], "N112": [0.09, 0.02, -2.36], "Hf205": [-2.64, 1.63, 0.07], "Hf156": [2.75, 0.52], "Hf195": [-2.33, -1.74, 1.15], "Hf199": [2.45, -1.95, 0.41], "Ti123": [0.5, -2.09, -2.33], "Ti124": [-2.0, -0.44, -2.43], "O233": [2.23, 2.1], "Ti116": [2.11, 0.44, -2.4], "Ti117": [-0.32, 2.13, -2.4], "N113": [-2.41, 1.66, -2.27]}}}, "other_minima_without_the_electronic_search": {"r²SCAN": [{"eV_higher": 0.27, "bonded_to": "five O"}]}, "electrons": {"HSE06": {"oxide_edges_nearest_the_defect_in_the_clean_stack_eV": {"valence": -4.19}, "those_edges_as_the_layer_of_defects_shifts_them_eV": {"valence": -3.9, "conduction": 1.65}, "peaks_that_it_adds_in_that_gap": "none found", "bader_electrons_gained_by_the_electrode": -0.41, "bader_charges": {"Al312": 2.57, "O219": -1.48, "O166": -1.47, "O217": -1.5, "O165": -1.47, "O213": -1.51}, "their_changes_from_the_clean_stack": {"O219": -0.14, "O166": -0.12, "O217": -0.1, "O165": -0.07, "O213": -0.09}, "spin_on_the_near_atoms_muB": 0.0, "shift_of_the_oxide's_bands_eV_by_distance_from_that_interface": {"5 Å": 0.3, "8 Å": 0.23, "11 Å": 0.17, "15 Å": 0.11, "19 Å": 0.05}}, "LAK": {"oxide_edges_nearest_the_defect_in_the_clean_stack_eV": {"valence": -3.5}, "those_edges_as_the_layer_of_defects_shifts_them_eV": {"valence": -3.21, "conduction": 1.37}, "peaks_that_it_adds_in_that_gap": "none found", "bader_electrons_gained_by_the_electrode": -0.39, "bader_charges": {"Al312": 2.59, "O219": -1.48, "O166": -1.47, "O217": -1.49, "O165": -1.46, "O213": -1.51}, "their_changes_from_the_clean_stack": {"O219": -0.14, "O166": -0.12, "O217": -0.1, "O165": -0.07, "O213": -0.09}, "spin_on_the_near_atoms_muB": 0.0, "shift_of_the_oxide's_bands_eV_by_distance_from_that_interface": {"5 Å": 0.29, "8 Å": 0.22, "11 Å": 0.16, "15 Å": 0.1, "19 Å": 0.05}}, "r²SCAN": {"oxide_edges_nearest_the_defect_in_the_clean_stack_eV": {"valence": -3.35}, "those_edges_as_the_layer_of_defects_shifts_them_eV": {"valence": -3.08}, "peaks_that_it_adds_in_that_gap": "none found", "bader_electrons_gained_by_the_electrode": -0.38, "bader_charges": {"Al312": 2.58, "O219": -1.46, "O166": -1.45, "O217": -1.48, "O165": -1.45, "O213": -1.49}, "their_changes_from_the_clean_stack": {"O219": -0.14, "O166": -0.12, "O217": -0.1, "O165": -0.08, "O213": -0.1}, "spin_on_the_near_atoms_muB": 0.0, "shift_of_the_oxide's_bands_eV_by_distance_from_that_interface": {"5 Å": 0.28, "8 Å": 0.21, "11 Å": 0.15, "15 Å": 0.1, "19 Å": 0.05}}, "PBEsol": {"oxide_edges_nearest_the_defect_in_the_clean_stack_eV": {"valence": -2.92}, "those_edges_as_the_layer_of_defects_shifts_them_eV": {"valence": -2.68, "conduction": 1.21}, "peaks_that_it_adds_in_that_gap": "none found", "bader_electrons_gained_by_the_electrode": -0.34, "bader_charges": {"Al312": 2.52, "O219": -1.41, "O166": -1.39, "O217": -1.43, "O165": -1.39, "O213": -1.44}, "their_changes_from_the_clean_stack": {"O219": -0.15, "O166": -0.13, "O217": -0.11, "O165": -0.08, "O213": -0.1}, "spin_on_the_near_atoms_muB": 0.0, "shift_of_the_oxide's_bands_eV_by_distance_from_that_interface": {"5 Å": 0.24, "8 Å": 0.18, "11 Å": 0.13, "15 Å": 0.08, "19 Å": 0.04}}}, "run_times": ["search of the defect's forms with the learned potential PET-MAD (311 atoms): 354 s on 16 vCPUs (AMD EPYC).", "relaxation with r²SCAN, 7 runs (311 atoms): 142 to 711 s each on 16 vCPUs (AMD EPYC, Intel Xeon).", "single point with r²SCAN, 4 runs (311 atoms): 472 to 1,825 s each on 32 vCPUs (AMD EPYC, Intel Xeon).", "relaxations with a learned potential, and not DFT (311 atoms): 17 s on one shared H100.", "single point with HSE06 (311 atoms): 339 s on one H100.", "single point with HSE06 (311 atoms): 303 s on one H200.", "single point with LAK, 2 runs (311 atoms): 738 to 1,106 s each on 32 vCPUs (AMD EPYC).", "single point with PBEsol, 2 runs (311 atoms): 500 to 596 s each on 32 vCPUs (AMD EPYC)."]}